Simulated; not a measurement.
{"series": "Wet etching by HF, with 3 further water molecules: Ge(GeH₃)–H, with H or OH on the centre", "what_changes": "the number of OH groups on the centre", "about": "These values are gathered from the members' own records, and the series may have further members that aren't given here. A pair of members is compared in the methods that have both. The methods disagree on it if two put it in opposite orders, each by more than any stated margin, and it's otherwise too close to tell if one is within that margin. Signs are counted likewise. A percentage is null where the mean size is within the margin. Agreement between methods doesn't show that they're right.", "quantities": [{"quantity": "the free-energy barrier at 25 °C, in kJ/mol, as the largest rise from the separate reactants, their complex or an intermediate", "methods_and_checks": ["Each cluster is a free molecule, whose name gives the bond that breaks after a dash, or as atoms 1 and 2 of its SMILES, and one step's rate isn't a film's etch rate. The functionals' values are def2-TZVPD single points by PySCF 2.15.1, in SMD water unless another continuum is named, on B3LYP-D4's structures, which a learned potential proposed, and with B3LYP-D4's vibrations. Any CCSD(T) is Psi4 1.11's DLPNO, with MP2's correction to the basis limit and ωB97M-V's solvation. The separate reactants are the cluster alone, and the etchant with its waters, each at 1 mol/L but for water, which is pure. Every method's barrier is along the path whose top is the lowest found by ωB97M-V, though it may start from a minimum beside that path, and every method's highest free energy is on that same path, which needn't be the lowest by the other methods. These calculations missed their check against measurements. ωB97M-V's barriers are 13 kJ/mol (17%) off on average for molecules in water, and order 49 of 53 clearly different pairs rightly, but its differences are about as far off as the measured ones are large. Against films' etch rates it's 27 kJ/mol (30%) off for Si, Ge and their compounds, and 44 (54%) too low for metals' oxides. It orders only 24 of 35 clear pairs of films rightly, and wrongly makes nitride faster than silica in dilute HF, and Ge slower than Si in H₂O₂."], "members": [{"member": "GeH₂(GeH₃)–H", "note": "Direct.", "ωB97M-V": 145.2, "PBE0-D3(BJ)": 140.4, "r²SCAN-D4": 128.8, "LC-ωPBE-D3(BJ)": 147.2, "CCSD(T)": 167.3, "ωB97M-V in C-PCM": 154.5}, {"member": "GeH(GeH₃)(OH)–H", "note": "Direct.", "ωB97M-V": 124.6, "PBE0-D3(BJ)": 116.6, "r²SCAN-D4": 103.3, "LC-ωPBE-D3(BJ)": 127.5, "ωB97M-V in C-PCM": 126.0}, {"member": "Ge(GeH₃)(OH)₂–H", "note": "Associative.", "ωB97M-V": 119.5, "PBE0-D3(BJ)": 110.5, "r²SCAN-D4": 93.1, "LC-ωPBE-D3(BJ)": 124.9, "ωB97M-V in C-PCM": 113.7}], "agreement": {"margin": 4.0, "all methods": {"on_each_member's_sign": {"agree": 3, "disagree": 0}, "on_each_pair's_order": {"agree": 2, "disagree": 0, "too_close_to_tell": 1}}, "PBE0-D3(BJ) against ωB97M-V": {"on_each_member's_sign": {"agree": 3, "disagree": 0}, "on_each_pair's_order": {"agree": 3, "disagree": 0}, "mean_difference": -7.27, "mean_absolute_difference_as_percent_of_the_mean_size": 5.6, "mean_absolute_difference_in_changes_between_members_as_percent_of_their_mean_size": 16.3}, "r²SCAN-D4 against ωB97M-V": {"on_each_member's_sign": {"agree": 3, "disagree": 0}, "on_each_pair's_order": {"agree": 3, "disagree": 0}, "mean_difference": -21.4, "mean_absolute_difference_as_percent_of_the_mean_size": 16.5, "mean_absolute_difference_in_changes_between_members_as_percent_of_their_mean_size": 38.9}, "LC-ωPBE-D3(BJ) against ωB97M-V": {"on_each_member's_sign": {"agree": 3, "disagree": 0}, "on_each_pair's_order": {"agree": 2, "disagree": 0, "too_close_to_tell": 1}, "mean_difference": 3.43, "mean_absolute_difference_as_percent_of_the_mean_size": 2.6, "mean_absolute_difference_in_changes_between_members_as_percent_of_their_mean_size": 13.2}, "ωB97M-V in C-PCM against ωB97M-V": {"on_each_member's_sign": {"agree": 3, "disagree": 0}, "on_each_pair's_order": {"agree": 3, "disagree": 0}, "mean_difference": 1.63, "mean_absolute_difference_as_percent_of_the_mean_size": 4.2, "mean_absolute_difference_in_changes_between_members_as_percent_of_their_mean_size": 58.8}}}, {"quantity": "the path's highest free energy above the separate reactants at 25 °C, in kJ/mol", "methods_and_checks": ["Each cluster is a free molecule, whose name gives the bond that breaks after a dash, or as atoms 1 and 2 of its SMILES, and one step's rate isn't a film's etch rate. The functionals' values are def2-TZVPD single points by PySCF 2.15.1, in SMD water unless another continuum is named, on B3LYP-D4's structures, which a learned potential proposed, and with B3LYP-D4's vibrations. Any CCSD(T) is Psi4 1.11's DLPNO, with MP2's correction to the basis limit and ωB97M-V's solvation. The separate reactants are the cluster alone, and the etchant with its waters, each at 1 mol/L but for water, which is pure. Every method's barrier is along the path whose top is the lowest found by ωB97M-V, though it may start from a minimum beside that path, and every method's highest free energy is on that same path, which needn't be the lowest by the other methods. These calculations missed their check against measurements. ωB97M-V's barriers are 13 kJ/mol (17%) off on average for molecules in water, and order 49 of 53 clearly different pairs rightly, but its differences are about as far off as the measured ones are large. Against films' etch rates it's 27 kJ/mol (30%) off for Si, Ge and their compounds, and 44 (54%) too low for metals' oxides. It orders only 24 of 35 clear pairs of films rightly, and wrongly makes nitride faster than silica in dilute HF, and Ge slower than Si in H₂O₂."], "members": [{"member": "GeH₂(GeH₃)–H", "ωB97M-V": 145.2, "PBE0-D3(BJ)": 140.4, "r²SCAN-D4": 128.8, "LC-ωPBE-D3(BJ)": 147.2, "CCSD(T)": 167.3, "ωB97M-V in C-PCM": 154.5}, {"member": "GeH(GeH₃)(OH)–H", "ωB97M-V": 124.6, "PBE0-D3(BJ)": 116.6, "r²SCAN-D4": 103.3, "LC-ωPBE-D3(BJ)": 127.5, "ωB97M-V in C-PCM": 126.0}, {"member": "Ge(GeH₃)(OH)₂–H", "ωB97M-V": 119.5, "PBE0-D3(BJ)": 110.5, "r²SCAN-D4": 93.1, "LC-ωPBE-D3(BJ)": 124.9, "ωB97M-V in C-PCM": 113.7}], "agreement": {"margin": 4.0, "all methods": {"on_each_member's_sign": {"agree": 3, "disagree": 0}, "on_each_pair's_order": {"agree": 2, "disagree": 0, "too_close_to_tell": 1}}, "PBE0-D3(BJ) against ωB97M-V": {"on_each_member's_sign": {"agree": 3, "disagree": 0}, "on_each_pair's_order": {"agree": 3, "disagree": 0}, "mean_difference": -7.27, "mean_absolute_difference_as_percent_of_the_mean_size": 5.6, "mean_absolute_difference_in_changes_between_members_as_percent_of_their_mean_size": 16.3}, "r²SCAN-D4 against ωB97M-V": {"on_each_member's_sign": {"agree": 3, "disagree": 0}, "on_each_pair's_order": {"agree": 3, "disagree": 0}, "mean_difference": -21.4, "mean_absolute_difference_as_percent_of_the_mean_size": 16.5, "mean_absolute_difference_in_changes_between_members_as_percent_of_their_mean_size": 38.9}, "LC-ωPBE-D3(BJ) against ωB97M-V": {"on_each_member's_sign": {"agree": 3, "disagree": 0}, "on_each_pair's_order": {"agree": 2, "disagree": 0, "too_close_to_tell": 1}, "mean_difference": 3.43, "mean_absolute_difference_as_percent_of_the_mean_size": 2.6, "mean_absolute_difference_in_changes_between_members_as_percent_of_their_mean_size": 13.2}, "ωB97M-V in C-PCM against ωB97M-V": {"on_each_member's_sign": {"agree": 3, "disagree": 0}, "on_each_pair's_order": {"agree": 3, "disagree": 0}, "mean_difference": 1.63, "mean_absolute_difference_as_percent_of_the_mean_size": 4.2, "mean_absolute_difference_in_changes_between_members_as_percent_of_their_mean_size": 58.8}}}, {"quantity": "the free energy of the whole reaction with the neutral reagent, between separate molecules with no explicit water at 25 °C, in kJ/mol", "methods_and_checks": ["Each cluster is a free molecule, whose name gives the bond that breaks after a dash, or as atoms 1 and 2 of its SMILES, and one step's rate isn't a film's etch rate. The functionals' values are def2-TZVPD single points by PySCF 2.15.1, in SMD water unless another continuum is named, on B3LYP-D4's structures, which a learned potential proposed, and with B3LYP-D4's vibrations. Any CCSD(T) is Psi4 1.11's DLPNO, with MP2's correction to the basis limit and ωB97M-V's solvation. The separate reactants are the cluster alone, and the etchant with its waters, each at 1 mol/L but for water, which is pure.", "Against eight measured equilibria, ωB97M-V's net reactions are 28 kJ/mol (109%) too favourable for the four in which HF replaces a borate's OH, and 6 (47%) off on average for the rest.", "Against the NBS tables (Wagman et al., J. Phys. Chem. Ref. Data 11, Suppl. 2, 1982), ωB97M-V in SMD hydrates a lone HF 14 kJ/mol (43%) too weakly, and a water 4 kJ/mol (16%) too strongly, which by itself makes the side with HF too high."], "members": [{"member": "GeH₂(GeH₃)–H", "ωB97M-V": -30.1, "PBE0-D3(BJ)": -21.7, "r²SCAN-D4": -34.0, "LC-ωPBE-D3(BJ)": -25.3, "CCSD(T)": -22.3, "ωB97M-V in C-PCM": -27.6}, {"member": "GeH(GeH₃)(OH)–H", "ωB97M-V": -52.5, "PBE0-D3(BJ)": -44.2, "r²SCAN-D4": -58.4, "LC-ωPBE-D3(BJ)": -47.7, "CCSD(T)": -45.3, "ωB97M-V in C-PCM": -51.4}, {"member": "Ge(GeH₃)(OH)₂–H", "ωB97M-V": -57.3, "PBE0-D3(BJ)": -48.9, "r²SCAN-D4": -64.4, "LC-ωPBE-D3(BJ)": -51.9, "CCSD(T)": -51.0, "ωB97M-V in C-PCM": -57.8}], "agreement": {"margin": 4.0, "all methods": {"on_each_member's_sign": {"agree": 3, "disagree": 0}, "on_each_pair's_order": {"agree": 3, "disagree": 0}}, "PBE0-D3(BJ) against ωB97M-V": {"on_each_member's_sign": {"agree": 3, "disagree": 0}, "on_each_pair's_order": {"agree": 3, "disagree": 0}, "mean_difference": 8.37, "mean_absolute_difference_as_percent_of_the_mean_size": 17.9, "mean_absolute_difference_in_changes_between_members_as_percent_of_their_mean_size": 0.4}, "r²SCAN-D4 against ωB97M-V": {"on_each_member's_sign": {"agree": 3, "disagree": 0}, "on_each_pair's_order": {"agree": 3, "disagree": 0}, "mean_difference": -5.63, "mean_absolute_difference_as_percent_of_the_mean_size": 12.1, "mean_absolute_difference_in_changes_between_members_as_percent_of_their_mean_size": 11.8}, "LC-ωPBE-D3(BJ) against ωB97M-V": {"on_each_member's_sign": {"agree": 3, "disagree": 0}, "on_each_pair's_order": {"agree": 3, "disagree": 0}, "mean_difference": 5.0, "mean_absolute_difference_as_percent_of_the_mean_size": 10.7, "mean_absolute_difference_in_changes_between_members_as_percent_of_their_mean_size": 2.2}, "CCSD(T) against ωB97M-V": {"on_each_member's_sign": {"agree": 3, "disagree": 0}, "on_each_pair's_order": {"agree": 3, "disagree": 0}, "mean_difference": 7.1, "mean_absolute_difference_as_percent_of_the_mean_size": 15.2, "mean_absolute_difference_in_changes_between_members_as_percent_of_their_mean_size": 5.5}, "ωB97M-V in C-PCM against ωB97M-V": {"on_each_member's_sign": {"agree": 3, "disagree": 0}, "on_each_pair's_order": {"agree": 3, "disagree": 0}, "mean_difference": 1.03, "mean_absolute_difference_as_percent_of_the_mean_size": 2.9, "mean_absolute_difference_in_changes_between_members_as_percent_of_their_mean_size": 11.0}}}]}